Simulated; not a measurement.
{"formula": "Pd14CuGe", "space_group": "Amm2", "property": "plasma frequency and Fermi velocity", "method": {"name": "r²SCAN", "program": "The DFT code and BoltzTraP2 26.3.1", "known_error": "In our tests on 28 metals, its plasma frequencies missed the measured ones by 13% in the median and were mostly too high, most of all in the magnets Fe and FeSn, at 1.7 and 2.6 times the measured."}, "notes": ["BoltzTraP2 interpolated the bands from 7568 irreducible k-points. The sums over the Fermi surface are at 300 K, without spin–orbit coupling. The plasma frequency is Drude's, unscreened. All electrons are taken to have one mean free path λ, which isn't calculated. Correlations that make electrons heavier are left out.", "These are the figures of the magnetic order that is given, and can change much with that order."], "caution": "The crystal's structure or ground state is in some doubt; see the notes after the results.", "values": {"plasma_frequency_eV": 3.35, "rms_fermi_velocity_1e5_m_per_s": 2.36, "resistivity_times_mean_free_path_1e-16_ohm_m2": 12.3, "lowest_plasma_frequency_eV": 2.58, "highest_plasma_frequency_eV": 3.89, "resistivity_times_mean_free_path_along_best_axis_1e-16_ohm_m2": 9.15, "resistivity_times_mean_free_path_along_worst_axis_1e-16_ohm_m2": 19.6, "spin_polarisation_of_current_percent": 1}, "structure": {"cell": {"a": 8.967, "b": 5.597, "c": 9.394}, "sites": [["Pd", "2a", 0, 0, 0], ["Pd", "2a", 0, 0, 0.4978], ["Pd", "4c", 0.2468, 0, 0.6728], ["Pd", "4c", 0.249, 0, 0.1766], ["Pd", "4d", 0, 0.2499, 0.7517], ["Pd", "4e", 0.5, 0.2485, 0.6186], ["Pd", "8f", 0.2658, 0.2466, 0.923], ["Cu", "2b", 0.5, 0, 0.3595], ["Ge", "2b", 0.5, 0, 0.8562]], "relaxed_in": "r²SCAN", "starting_structure": "a calculated one from the Alexandria database"}, "ground_state": {"method": "r²SCAN", "program": "dft", "energy_above_hull_meV_per_atom": 41, "magnetic_order": "ferromagnetic", "kind_of_order_is_decided_in_this_method": false}, "notes_on_the_results": {"notes": ["The plasma frequency is 3.89 eV along b, 3.45 along c and 2.58 along a, with a root mean square of 3.35.", "The resistivity times λ is 9.15 × 10⁻¹⁶ Ω m² along b, 12.1 along c and 19.6 along a, with a harmonic mean of 12.3.", "The mean plasma frequency is 2.38 eV for the majority spin and 2.35 eV for the minority spin, which add in squares. In these sums the two spins have 0.32 and 0.82 states per eV and atom, with root-mean-square velocities of 3.15 and 1.96 × 10⁵ m/s. With one relaxation time, the current's spin polarisation is 1%, in favour of the majority spin.", "The remaining notes are on the crystal's structure and ground state.", "The magnetic order is undecided, since the lowest states are too close to rank with confidence. DFT often gives a metal weak moments that the real one lacks, so this one's may not be real."]}, "run_times": {"this_property": ["r²SCAN single point with band energies, 58 runs (16 atoms, 960 k-points, spin-polarised): from 1.8 min to 5.0 min (both of those: bands at 261 k-points) on 16 vCPUs, summing to 3.0 h.", "BoltzTraP2, band interpolation and Boltzmann transport, 5 runs (16 atoms): from 7 s (41 bands, 70 irreducible k-points) to 56 s (41 bands, 2,802 irreducible k-points) on 4 vCPUs (Intel Xeon), summing to 97 s.", "BoltzTraP2, band interpolation and Boltzmann transport (16 atoms, 42 bands, 7,568 irreducible k-points): 3.7 min on 32 vCPUs (Intel Xeon).", "Together these used 50 vCPU-hours."]}}